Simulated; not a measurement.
{"guest": "Mo", "face": "Ti₅Si₃(0001)", "about": "Mo in place of Si, from the face inwards. That bears on whether it gathers at the face of a growing film of Ti5Si3, or is buried in it. The face was cut from the crystal with a = 7.44, c = 5.10 Å, with Si and Ti outermost. In r²SCAN+rVV10 a thinner clean slab has a lower magnetic state, which isn't used.", "method": "Plane-wave PAW DFT in VASP 6.6.1, with its usual datasets at 450 eV. rev-vdW-DF2 made the structures, from the proposals of the learned potential PET-MAD. RPBE, BEEF-vdW and r²SCAN+rVV10 are single points on those, with all lengths scaled to each one's own lattice. The face is an ideal one, in a small cell with no other defect, and energies are electronic unless they say otherwise. The slab is Ti28Si18, 12.8 Å thick with its lowest 16 atoms held, in a cell of 0.48 nm² by 26.3 Å. Its k-mesh is 3×3 for structures and 5×5 for energies, which are extrapolated from a Gaussian smearing of 0.2 eV, and have a dipole correction. The slab's runs have no spin, and each state was tested for a magnet from one start in rev-vdW-DF2. Against rev-vdW-DF2's, lengths are +1.1% in RPBE, +0.2% in BEEF-vdW, +0.0% in r²SCAN+rVV10. The guest is counted from solid Mo, and the atom that it replaces from solid Si, which needn't be in equilibrium with this compound.", "search": "One Si atom was replaced in each of 3 of its planes. At each site, PET-MAD relaxed 32 starts up to 1.5 Å off the site, and DFT the lowest one or two that stayed within 2.4 Å of it and left the other atoms on theirs. Any structure in which whole planes of the film had slid was set aside, even if lower, since these values are for the unfaulted film. The guest may be lower between the atoms, on top of the face, or where a neighbour has filled the site, none of which is sought here, and nor is any barrier.", "known_errors": ["Our check against measurements, mostly quoted ones, had only lone atoms in pure metals, with no halogen and only two on a lattice site. It added the interstitials' zero-point energies. For the deepest H's energy against the enthalpy of solution in the bulk, in 14 cases (H), rev-vdW-DF2 was off by a mean 0.11 eV (24% of their mean size), and by 21% in the changes between them, which met our mark. The first figure is 42% in RPBE, 52% in BEEF-vdW and 23% in r²SCAN+rVV10. For the face's state against the deepest, beside the enthalpy of segregation, in 15 cases (C, S, Si and H), rev-vdW-DF2 was off by a mean 0.29 eV (23% of their mean size), and by 56% in the changes between them, which missed our mark. The first figure is 25% in RPBE, 25% in BEEF-vdW and 30% in r²SCAN+rVV10. Those on a lattice site were off by 0.70 eV (50%) and 0.75 eV (79%), against measurements that we had marked beforehand as weak.", "In random samples, the differences between a case's states and tops moved by a mean 0.01 eV (1% of their mean size) and at most 0.10 eV, in 174 cases, with two more k-points each way in rev-vdW-DF2. Lone atoms' formation energies then moved by a mean 0.01 eV (1% of their mean size) and at most 0.14 eV, in 171 cases. The Bader charges' grid wasn't tested.", "Our DFT code, a second code with its own datasets, differed on the energies between states and tops by a mean 0.02 eV (1% of their mean size) and at most 0.14 eV, in 122 cases, and in r²SCAN+rVV10 by a mean 0.02 eV (1% of their mean size) and at most 0.15 eV, in 122 cases. It didn't repeat the formation energies.", "On lattice sites, a larger slab moved those differences in rev-vdW-DF2 by a mean 0.11 eV (13% of their mean size) and at most 0.53 eV, in 18 cases, and the formation energies by a mean 0.09 eV (5% of their mean size) and at most 0.59 eV, in 20 cases.", "Between the atoms, a larger slab moved those differences in rev-vdW-DF2 by a mean 0.08 eV (4% of their mean size) and at most 0.37 eV, in 9 cases, and the formation energies by a mean 0.05 eV (4% of their mean size) and at most 0.20 eV, in 9 cases.", "With three times the starts, on the same potential, 1 of 119 states and 1 of 15 tops were new or over 0.05 eV lower."], "sites": [{"site_under_the_outermost_atoms_Å": 0.0, "the_guest_lies": "in the site", "formation_energy_eV": {"rev-vdW-DF2": 2.4, "RPBE": 2.43, "BEEF-vdW": 2.41, "r²SCAN+rVV10": 2.7, "range": "0.30 eV, 12% of their mean size", "signs": "agree"}, "energy_over_that_at_5.1_Å_eV": {"rev-vdW-DF2": -0.48, "RPBE": -0.42, "BEEF-vdW": -0.52, "r²SCAN+rVV10": -0.43, "range": "0.10 eV, 22% of their mean size", "signs": "agree"}, "in_rev-vdW-DF2": {"move_off_the_site_Å": 0.06, "height_over_the_clean_face's_outermost_atoms_Å": -0.01, "nearest_neighbours_Å": {"Ti": [2.43, 2.43, 2.53, 2.53, 2.74, 3.02]}, "bader_charge_e": -1.11, "largest_move_of_a_film_atom_Å": 0.27, "it_and_its_neighbours_Å": "Mo 0.00 0.00 -0.01; Ti -2.28 0.83 -0.15; Ti 0.42 2.39 -0.15; Ti 2.25 0.26 -1.14; Ti -1.35 -1.82 -1.14; Ti -0.48 0.83 -2.58; Ti 1.50 -2.61 -0.24"}}, {"site_under_the_outermost_atoms_Å": 2.6, "the_guest_lies": "in the site", "formation_energy_eV": {"rev-vdW-DF2": 2.57, "RPBE": 2.54, "BEEF-vdW": 2.61, "r²SCAN+rVV10": 2.81, "range": "0.27 eV, 10% of their mean size", "signs": "agree"}, "energy_over_that_at_5.1_Å_eV": {"rev-vdW-DF2": -0.31, "RPBE": -0.31, "BEEF-vdW": -0.32, "r²SCAN+rVV10": -0.32, "range": "0.01 eV, 3% of their mean size", "signs": "agree"}, "in_rev-vdW-DF2": {"move_off_the_site_Å": 0.23, "height_over_the_clean_face's_outermost_atoms_Å": -2.5, "nearest_neighbours_Å": {"Ti": [2.57, 2.57, 2.65, 2.65, 2.66, 2.66, 2.72, 2.72, 2.97], "Si": [2.72, 2.85]}, "bader_charge_e": -1.32, "largest_move_of_a_film_atom_Å": 0.21, "it_and_its_neighbours_Å": "Mo 0.00 0.00 -2.50; Ti 0.54 -2.14 -3.83; Ti 0.54 2.14 -3.83; Ti 0.54 -2.20 -1.12; Ti 0.54 2.20 -1.12; Ti 2.66 0.00 -2.58; Ti -1.29 0.00 -0.17; Ti -2.23 -1.57 -2.58; Ti -2.23 1.57 -2.58; Si 1.38 0.00 -0.15; Si 1.34 0.00 -5.02; Ti -1.33 0.00 -5.15"}}, {"site_under_the_outermost_atoms_Å": 5.1, "the_guest_lies": "in the site", "formation_energy_eV": {"rev-vdW-DF2": 2.88, "RPBE": 2.85, "BEEF-vdW": 2.93, "r²SCAN+rVV10": 3.14, "range": "0.29 eV, 10% of their mean size", "signs": "agree"}, "in_rev-vdW-DF2": {"move_off_the_site_Å": 0.25, "height_over_the_clean_face's_outermost_atoms_Å": -5.09, "nearest_neighbours_Å": {"Ti": [2.56, 2.56, 2.58, 2.58, 2.62, 2.72, 2.72, 2.91, 2.93], "Si": [2.77, 2.81]}, "bader_charge_e": -1.31, "largest_move_of_a_film_atom_Å": 0.19, "it_and_its_neighbours_Å": "Mo 0.00 0.00 -5.09; Ti -1.60 -1.55 -3.82; Ti 2.14 0.61 -3.82; Ti -1.60 -1.55 -6.40; Ti 2.14 0.61 -6.40; Ti 1.31 -2.27 -5.10; Ti -2.46 1.15 -5.10; Ti 0.23 2.71 -5.10; Si 0.66 -1.15 -2.66; Si 0.67 -1.16 -7.57; Ti -0.68 1.18 -2.52; Ti -0.67 1.16 -7.70"}}], "run_times": ["rev-vdW-DF2 single points on a crystal at several volumes in VASP, 3 runs (1 to 16 atoms): 353 to 1,258 s each on 16 vCPUs (AMD EPYC, Intel Xeon).", "RPBE single points on a crystal at several volumes in VASP, 3 runs (1 to 16 atoms): 23 to 595 s each on 16 vCPUs (AMD EPYC).", "BEEF-vdW single points on a crystal at several volumes in VASP, 3 runs (1 to 16 atoms): 395 to 1,285 s each on 16 vCPUs (AMD EPYC, Intel Xeon).", "r²SCAN+rVV10 single points on a crystal at several volumes in VASP, 3 runs (1 to 16 atoms): 94 to 1,272 s each on 16 vCPUs (AMD EPYC, Intel Xeon).", "a search with the learned potential PET-MAD, 4 runs (46 atoms): 36 to 65 s each on 16 vCPUs (AMD EPYC).", "rev-vdW-DF2 relaxation of a slab in VASP, with the learned potential PET-MAD choosing the steps, 5 runs (46 atoms): 838 to 1,707 s each on 16 vCPUs (AMD EPYC, Intel Xeon).", "rev-vdW-DF2 single point on a slab in VASP, with Bader's charges by critic2, 4 runs (46 atoms): 541 to 1,152 s each on 16 vCPUs (AMD EPYC, Intel Xeon).", "RPBE, BEEF-vdW and r²SCAN+rVV10 single points on a slab in VASP, 4 runs (46 atoms): 2,904 to 3,816 s each on 16 vCPUs (AMD EPYC, Intel Xeon).", "rev-vdW-DF2 test for spin in VASP, 4 runs (46 atoms): 2,006 to 6,766 s each on 16 vCPUs (AMD EPYC, Intel Xeon)."]}